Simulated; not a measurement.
{"formula": "C2H4N2O4", "space_group": "P-1", "property": "refractive index and optical absorption", "method": {"name": "r²SCAN+rVV10 by independent particles, moved to HSE06's gap, without excitons, local fields, phonons or spin–orbit coupling", "program": "dft", "known_error": "In our tests on three crystals of molecules or rare-gas atoms the refractive index was 6 to 9% too high, partly because their relaxed cells are denser than the measured ones."}, "notes": ["Local fields, which are strong in a molecule or a molecular ion, would lower the index most along its bonds, and can halve the birefringence, though they hardly changed a carbonate's.", "The onsets rest on HSE06's gap, which is too narrow in such crystals, and leave out excitons, which lower a real edge and so take back much of that error, or reverse it. In our two tests, that gap lay 0.3 and 0.4 eV above the measured edge of absorption.", "Coordinates of k are in the reciprocal axes of the conventional cell.", "The remaining notes are on the crystal's structure and ground state.", "In a crystal of molecules, the gap in r²SCAN+rVV10 was typically 35 to 45% narrower than by G₀W₀ in our tests."], "values": {"refractive_index_at_long_wavelengths": 1.62, "electronic_permittivity": 2.62, "refractive_index_at_589_nm": 1.64, "refractive_index_at_589_nm_by_polarisation": {"at 41° from b": 1.4, "at 19° from c": 1.73, "at 50° from a": 1.76}, "birefringence_at_long_wavelengths": 0.336, "birefringence_at_589_nm": 0.356, "abbe_number": 41, "onset_of_direct_absorption_at_1_per_μm_eV": 5.71, "onset_above_band_gap_eV": 0.07, "onset_of_direct_absorption_at_10_per_μm_eV": 6.08, "direct_absorption_at_589_nm_per_μm": 0, "efficiency_of_an_ideal_solar_cell_0.5_μm_thick_by_direct_absorption_percent": 0.0}, "structure": {"cell": {"a": 7.41, "b": 7.492, "c": 8.301, "alpha": 80.45, "beta": 89.43, "gamma": 79.12}, "sites": [["C", "2i", 0.2171, 0.0618, 0.4154], ["C", "2i", 0.263, 0.1325, 0.1324], ["C", "2i", 0.2316, 0.6496, 0.1512], ["C", "2i", 0.282, 0.4968, 0.4247], ["H", "2i", 0.0951, 0.6134, 0.5882], ["H", "2i", 0.1148, 0.1772, 0.1191], ["H", "2i", 0.1476, 0.7788, 0.0943], ["H", "2i", 0.1971, 0.5361, 0.0992], ["H", "2i", 0.3314, 0.2495, 0.1258], ["H", "2i", 0.3157, 0.0489, 0.0409], ["H", "2i", 0.3768, 0.6545, 0.1391], ["H", "2i", 0.3997, 0.83, 0.5436], ["O", "2i", 0.0906, 0.1904, 0.4147], ["O", "2i", 0.1025, 0.055, 0.7351], ["O", "2i", 0.1699, 0.4306, 0.8382], ["O", "2i", 0.1827, 0.6316, 0.3213], ["O", "2i", 0.3106, 0.0139, 0.2883], ["O", "2i", 0.3111, 0.8095, 0.8097], ["O", "2i", 0.388, 0.2661, 0.7186], ["O", "2i", 0.4125, 0.3854, 0.3933], ["N", "2i", 0.2046, 0.5108, 0.5769], ["N", "2i", 0.2293, 0.9358, 0.709], ["N", "2i", 0.2593, 0.3937, 0.7197], ["N", "2i", 0.2925, 0.9364, 0.5519]], "relaxed_in": "r²SCAN+rVV10", "starting_structure": "a measured one from the Crystallography Open Database"}, "ground_state": {"method": "r²SCAN+rVV10", "program": "dft", "energy_above_hull_meV_per_atom": 475, "magnetic_order": "none"}, "notes_on_the_results": {"notes": ["Every transition is moved up by 1.44 eV, which makes the least direct gap 5.66 eV, as in HSE06. The band gap in HSE06 is 5.64 eV, and without phonons nothing is absorbed between the two.", "The transition across r²SCAN+rVV10's least direct gap, at a point near k = (0.09, 0.56, 0.41), is forbidden or nearly so: its Kane energy 2|p|²/m is under 0.01 eV. The first transition at that point whose mean Kane energy is 1 eV or more lies 0.82 eV higher.", "Some polarisation reaches 1 per μm at 5.68 eV, and at 6.07 eV all of them do, a spread of 0.39 eV. The first polarisation lies at 46° from a and the last at 38° from a, 83° apart.", "Up to 13 eV, the mean ε₂, smoothed by 0.1 eV, has peaks of 4.5 at 6.5 eV and 2.0 at 9.4 eV.", "The remaining notes are on the crystal's structure and ground state.", "Its volume ends 6% smaller than in the measured structure from which it began. The calculation leaves out thermal and zero-point expansion."]}, "run_times": {"this_property": ["HSE06 single point with band energies (48 atoms, 12 k-points, bands at 8 k-points): 23 s on 16 vCPUs (AMD EPYC).", "r²SCAN+rVV10 single point with independent-particle optics (48 atoms, 48 k-points, 204 bands, k·p interpolation between the k-points): 49 s on 16 vCPUs (Intel Xeon).", "r²SCAN+rVV10 single point with independent-particle optics (48 atoms, 48 k-points, 1 k-point for the optics, 71 empty bands): 31 s on 16 vCPUs (Intel Xeon).", "Together these used 27 vCPU-minutes."]}}